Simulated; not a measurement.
{"film": "amorphous LaAlO₃", "guest": "Ca", "charge": "+2", "method": "Plane-wave PAW DFT in our DFT code, at Γ, in fixed periodic cells with one added atom of the guest. Many starts were proposed by a learned potential, and r²SCAN found every structure here, with a cutoff of 330 eV, coarse grids and a held total spin. Energies are single points at those structures, with a free spin and the program's search for lower electronic states, in r²SCAN, r²SCAN+rVV10 and PBEsol at 570 eV, and in HSE06 and DD-PBE0 at 510 eV. (The cutoffs are smooth, and the program's warnings quote their upper ends, 10% higher.) Another method may prefer another site, spin or path than r²SCAN's. DD-PBE0 is PBE0 with 1/ε∞ of exact exchange, here 0.29. A full shell with a wide gap was tested for a magnetic state only in r²SCAN. There is no spin–orbit coupling, and no thermal or zero-point term. A cell's highest filled and lowest empty Kohn–Sham levels are given where they lie at the guest, shifted for its images, which can put them outside the gap.", "cells": "The film is modelled by 6 periodic cells, with no surface, which were chosen from 8 for a low energy and a wide gap. First the learned potential PET-MAD-S 1.6 quenched them from the melt at a median rate of about 60 K/ps, with springs to keep hot anions from pairing. r²SCAN, in an earlier build of our DFT code, then aged each by keeping whichever of over 100 local disturbances lowered it, and r²SCAN+rVV10 relaxed it to zero stress. This record uses 2 of them.", "check_against_measurements": "This film and charge haven't been checked. In the method's main check, which it missed, singly charged ions' barriers in SiO₂ and As₂Se₃ were about a quarter too low. Six looser comparisons were from 56% too low to 31% too high, and four disputed or doubtful measurements were missed by factors of 2 to 9.", "known_errors": "Cells' barriers scatter by a median 21% of their mean. A missed chain leaves a barrier too high, and a missed site too low. Searched twice as hard from another seed, 11 barriers under 2.8 eV moved by a mean of 7% (37% at worst). Higher ones are usually too high: 11 moved by a mean of 12% (39% at worst), mostly downwards. The RPA, at r²SCAN's structures, differed from 113 full shells' barriers by a mean of 4%, and VASP's r²SCAN from 14 barriers by 1%. In cells four times as large, 9 barriers at charge +1 moved by a mean of 1.4%, and 3 other saddles weren't found again. Real films have rarer and deeper traps, and other defects, than a few small cells do.", "film_alone": {"atoms_in_a_cell": {"Al": 21, "La": 21, "O": 63}, "density_g_per_cm3": 4.99, "r²SCAN_permittivity_at_Γ_as_a_median_of_three_cells": {"static": 16.14, "optical": 3.48}, "gap_at_Γ_eV": {"r²SCAN": 4.15, "r²SCAN+rVV10": 4.06, "PBEsol": 3.61, "HSE06": 5.2, "DD-PBE0": 6.3}}, "definitions": "A cell's barrier is the highest top on the lowest chain of hops found that takes the guest from its lowest site to a site at least 10 Å away, and counts from the lowest site. The search, in r²SCAN, pulled the guest from the low sites in many directions, ran elastic bands between some of them, converged the saddles that mattered, and relaxed to both sides of each. The other methods were run only at the first site and r²SCAN's one or two highest tops, so they can miss their own highest. It's that atom's own barrier, with no field and no other defect. The charge is the whole cell's, and the barrier has no correction for its images. The film's strain energy is that of its atoms as they stand, with the guest taken away, over the untouched film. Its lasting change compares the last site with the first, each emptied and relaxed. Two of the film's atoms count as bonded up to 0.33 Å over their covalent radii's sum, unless both are Si, Ge, B or P and they share two or more N, O or C neighbours. A bond is listed as broken or made only if their distance also changes by over 0.5 Å, and a metal's contacts with metals, Si or Ge aren't listed.", "this_charge's_mean_energy_over_the_stablest_at_mid-gap_eV": {"r²SCAN": 0.0, "HSE06": 0.0}, "mean_barrier_eV": {"r²SCAN": 3.53, "r²SCAN+rVV10": 3.56, "PBEsol": 3.08, "HSE06": 3.42, "DD-PBE0": 3.45}, "methods_spread_percent_of_r²SCAN's": 14, "methods_agree_on_the_cells'_order": true, "rates": {"about": "log₁₀ of the rate a second of such a move, from each method's mean barrier, with an assumed prefactor of 10¹³ a second, no field, and the film and the charge unchanged. An error of 0.2 eV is 1.5 powers of ten at 400 °C.", "100 °C": {"r²SCAN": -34.7, "r²SCAN+rVV10": -35.1, "PBEsol": -28.6, "HSE06": -33.2, "DD-PBE0": -33.6, "r²SCAN's_slowest_and_fastest_cells": [-35.9, -33.5]}, "400 °C": {"r²SCAN": -13.4, "r²SCAN+rVV10": -13.7, "PBEsol": -10.1, "HSE06": -12.6, "DD-PBE0": -12.8, "r²SCAN's_slowest_and_fastest_cells": [-14.1, -12.8]}}, "by_cell": {"cell 1": {"search": "9 paths that a learned potential proposed, 360 pulls and 20 bands met 129 sites and 44 converged saddles, in 18,011 force calls, of which the last 4,998 gained little or nothing.", "barrier_eV": {"r²SCAN": 3.44, "r²SCAN+rVV10": 3.49, "PBEsol": 3.07, "HSE06": 3.27, "DD-PBE0": 3.29, "r²SCAN in VASP 6.6.1": 3.42}, "r²SCAN": {"lowest_site": {"film's_bonds_changed": {"broken": {"Al–O": 2, "La–O": 8}, "made": {"La–O": 14}}, "neighbours_Å": "O 2.21, O 2.26, O 2.29, O 2.34, O 2.44", "guest's_Bader_charge_e": 1.57, "cell's_moment_μB": 0, "film's_strain_energy_eV": 2.91, "atoms_within_3.6_Å_of_the_guest_xyz": "O -0.07 -1.75 -1.35; O 0.54 -0.66 2.09; O -2.28 0.00 -0.13; O -0.39 2.04 1.08; O -0.43 1.09 -2.14; La -1.80 2.69 -0.61; Al 2.13 -1.38 2.09; La -2.06 -0.65 -2.58; O 1.56 2.78 -1.25; Al -0.94 -3.19 -0.88; Al 1.01 1.90 -2.70; O 2.51 -2.28 0.65; La -1.59 -1.64 2.64; La 1.75 2.49 1.74"}, "highest_top": {"distance_from_the_lowest_site_Å": 5.0, "film's_bonds_changed_since_then": {"broken": {"Al–O": 2, "La–O": 13}, "made": {"Al–O": 4, "La–O": 10}}, "neighbours_Å": "O 2.12, O 2.21, O 2.23, O 2.38, O 2.78", "guest's_Bader_charge_e": 1.54, "cell's_moment_μB": 0, "film's_strain_energy_eV": 3.77, "atoms_within_3.6_Å_of_the_guest_xyz": "O -1.33 -0.39 1.60; O 1.95 -0.81 -0.65; O 0.98 1.88 -0.70; O -1.08 -2.07 -0.45; Al 1.89 0.58 -1.66; Al -1.11 -2.10 1.31; O 0.31 1.85 2.06; Al 0.15 2.80 0.60; Al -0.90 0.77 2.84; O 0.96 0.13 -3.04; O -1.56 3.01 0.47; La -0.46 -1.96 -2.87; O 0.27 -2.97 1.87; Al 3.45 -0.77 0.23; La -3.43 -0.89 -0.38"}, "hops": [{"top_eV": 2.62, "neighbours_at_the_top_Å": "O 2.18, O 2.20, O 2.30, O 2.42, O 2.55, O 2.65", "next_site_eV": 1.17, "neighbours_there_Å": "O 2.27, O 2.34, O 2.35, O 2.42, O 2.50, O 2.56, O 2.73, La 3.18", "guest_moves_Å": 3.5, "film's_largest_move_Å": 2.9, "lesser_sites_passed": 2}, {"top_eV": 3.44, "neighbours_at_the_top_Å": "O 2.12, O 2.21, O 2.23, O 2.38, O 2.78", "next_site_eV": 0.55, "neighbours_there_Å": "O 2.38, O 2.40, O 2.46, O 2.48, O 2.52, O 2.59, O 2.65, O 2.71", "guest_moves_Å": 4.4, "film's_largest_move_Å": 0.6}, {"top_eV": 3.27, "neighbours_at_the_top_Å": "O 2.08, O 2.19, O 2.26, O 2.33", "next_site_eV": 1.1, "neighbours_there_Å": "O 2.31, O 2.39, O 2.41, O 2.43, O 2.45, O 2.55, O 2.64", "guest_moves_Å": 5.0, "film's_largest_move_Å": 0.7, "lesser_sites_passed": 2}, {"top_eV": 1.46, "neighbours_at_the_top_Å": "O 2.38, O 2.40, O 2.41, O 2.44, O 2.48, O 2.51, O 2.62", "next_site_eV": 0.98, "neighbours_there_Å": "O 2.39, O 2.39, O 2.40, O 2.41, O 2.47, O 2.61, O 2.68, O 3.00", "guest_moves_Å": 0.0, "film's_largest_move_Å": 1.1}, {"top_eV": 3.13, "top_is": "the highest point of a pull or a band, as no saddle converged", "neighbours_at_the_top_Å": "O 2.02, O 2.24, O 2.54, O 2.64, O 2.66, O 2.67, O 2.86, O 2.90", "next_site_eV": 1.09, "neighbours_there_Å": "O 2.35, O 2.36, O 2.40, O 2.41, O 2.49, O 2.64, O 2.71, O 2.92", "guest_moves_Å": 0.0, "film's_largest_move_Å": 0.9, "lesser_sites_passed": 1}, {"top_eV": 3.12, "neighbours_at_the_top_Å": "O 2.12, O 2.16, O 2.24, O 2.43, La 2.95", "next_site_eV": 2.18, "neighbours_there_Å": "O 2.25, O 2.25, O 2.35, O 2.39, O 2.75, O 2.77, O 2.88, O 2.92, La 3.00", "guest_moves_Å": 4.2, "film's_largest_move_Å": 1.8}], "film's_bonds_changed_at_the_end": {"broken": {"La–O": 18}, "made": {"Al–O": 1, "La–O": 11}}, "lasting_change_in_the_film_eV": -0.44}}, "cell 2": {"search": "19 paths that a learned potential proposed, 881 pulls and 23 bands met 320 sites and 92 converged saddles, in 47,032 force calls, of which the last 4,191 gained little or nothing. It had gone on from a lower site that was found after it first ended.", "barrier_eV": {"r²SCAN": 3.62, "r²SCAN+rVV10": 3.63, "PBEsol": 3.1, "HSE06": 3.57, "DD-PBE0": 3.61}, "r²SCAN": {"lowest_site": {"film's_bonds_changed": {"broken": {"Al–O": 6, "La–O": 29}, "made": {"Al–O": 9, "La–O": 28}}, "neighbours_Å": "O 2.30, O 2.35, O 2.38, O 2.41, O 2.74", "guest's_Bader_charge_e": 1.62, "cell's_moment_μB": 0, "film's_strain_energy_eV": 2.21, "atoms_within_3.6_Å_of_the_guest_xyz": "O 0.34 -1.61 1.60; O -0.70 1.50 1.67; O 0.70 0.69 -2.16; O -2.23 -0.35 -0.84; O -0.45 -2.60 -0.75; Al -1.83 -1.93 -1.62; O 3.05 0.29 -0.74; O 1.56 2.61 0.86; Al -0.47 -3.04 0.94; Al 0.86 2.03 2.35; Al 0.73 -0.80 -3.15; Al 1.67 -1.15 2.65; Al 2.43 1.21 -2.07; O 1.85 0.63 2.82; O -0.94 -1.39 -3.07; Al -1.59 0.80 3.03"}, "highest_top": {"distance_from_the_lowest_site_Å": 7.2, "film's_bonds_changed_since_then": {"broken": {"La–O": 6}, "made": {"La–O": 3}}, "neighbours_Å": "O 2.16, O 2.21, O 2.25, O 2.29, O 2.47, La 2.88", "guest's_Bader_charge_e": 1.52, "cell's_moment_μB": 0, "film's_strain_energy_eV": 4.15, "atoms_within_3.6_Å_of_the_guest_xyz": "O 0.85 -1.97 0.31; O 1.38 1.59 0.65; O -0.51 1.25 -1.81; O -1.38 0.39 1.79; O -2.29 -0.68 -0.61; La -2.50 1.42 -0.10; La 2.66 -0.71 1.45; Al 0.66 -2.95 -1.12; La -1.40 -0.95 -2.99; La 2.29 2.04 -1.76; La -1.48 -2.18 2.37; O -1.03 -3.08 -1.51"}, "hops": [{"top_eV": 3.51, "neighbours_at_the_top_Å": "O 2.25, O 2.27, O 2.38, O 2.44, O 2.46, O 2.46, O 2.47, Al 2.61, Al 2.67, La 3.24", "next_site_eV": 2.17, "neighbours_there_Å": "O 2.21, O 2.23, O 2.26, O 2.26, O 2.51", "guest_moves_Å": 7.0, "film's_largest_move_Å": 2.5, "lesser_sites_passed": 5}, {"top_eV": 3.62, "neighbours_at_the_top_Å": "O 2.16, O 2.21, O 2.25, O 2.29, O 2.47, La 2.88", "next_site_eV": 0.51, "neighbours_there_Å": "O 2.27, O 2.35, O 2.35, O 2.39, O 2.70", "guest_moves_Å": 2.9, "film's_largest_move_Å": 3.3, "lesser_sites_passed": 2}, {"top_eV": 2.76, "top_is": "the highest point of a pull or a band, as no saddle converged", "neighbours_at_the_top_Å": "O 2.12, O 2.29, O 2.35, O 2.80, O 2.97", "next_site_eV": 0.42, "neighbours_there_Å": "O 2.31, O 2.35, O 2.37, O 2.57, O 2.71, O 2.73", "guest_moves_Å": 0.1, "film's_largest_move_Å": 0.7, "lesser_sites_passed": 2}, {"top_eV": 2.1, "neighbours_at_the_top_Å": "O 2.28, O 2.29, O 2.36, O 2.43, O 2.44", "next_site_eV": 1.88, "neighbours_there_Å": "O 2.30, O 2.34, O 2.43, O 2.46, O 2.50, O 2.85", "guest_moves_Å": 0.5, "film's_largest_move_Å": 2.0, "lesser_sites_passed": 1}], "film's_bonds_changed_at_the_end": {"broken": {"Al–O": 2, "La–O": 18}, "made": {"Al–O": 1, "La–O": 19}}, "lasting_change_in_the_film_eV": 1.35}}}, "doubts": ["Some of these results are doubtful; see the notes after them."], "notes_on_the_results": {"doubts": ["In cell 2 the guest leaves the film damaged, so a lower way probably exists, which may be a collective one."]}, "run_times": ["further relaxations at one charge, in r²SCAN at the searches' cutoff, in our DFT code, 2 runs (106 atoms): 1,421 to 5,576 s each on 8 vCPUs (AMD EPYC, Intel Xeon).", "a stretch of the search for hops, in r²SCAN at the searches' cutoff, in our DFT code, 8 runs (106 atoms): 280 to 7,936 s each on 16 vCPUs (AMD EPYC, AMD EPYC 9755, Intel Xeon, Intel Xeon 6975P-C).", "searches for saddles and their ends with a learned potential, and not DFT, 6 runs (106 atoms): 295 to 535 s each on one shared H100.", "saddles from proposed paths, in r²SCAN at the searches' cutoff, in our DFT code, 2 runs (106 atoms): 6,080 to 8,423 s each on 8 vCPUs (Intel Xeon).", "bands that could complete a lower chain, in r²SCAN at the searches' cutoff, in our DFT code, 2 runs (106 atoms): 67 to 68 s each on one H100.", "single points in r²SCAN, with the search for lower states, in our DFT code, 9 runs (105 to 106 atoms): 146 to 487 s each on 8 vCPUs (AMD EPYC 9755).", "single points in r²SCAN, then r²SCAN+rVV10, then PBEsol, with the search for lower states, in our DFT code, 6 runs (106 atoms): 89 to 160 s each on 8 vCPUs (AMD EPYC 9755).", "single points in HSE06, then DD-PBE0, with the search for lower states, in our DFT code, 6 runs (106 atoms): 15 to 22 s each on one H100.", "relaxations of the film with the guest taken out, in r²SCAN at the searches' cutoff, in our DFT code, 3 runs (105 atoms): 405 to 789 s each on 4 vCPUs (AMD EPYC 9755).", "a stretch of the search for hops, in r²SCAN at the searches' cutoff, in our DFT code, 3 runs (106 atoms): 328 to 1,854 s each on one H100.", "saddles from proposed paths, in r²SCAN at the searches' cutoff, in our DFT code (106 atoms): 52 s on one H100."]}